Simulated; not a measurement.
{"formula": "NaTlSnF6", "space_group": "P312", "property": "refractive index and optical absorption", "method": {"name": "r²SCAN by independent particles, moved to HSE06's gap, without excitons, local fields, phonons or spin–orbit coupling", "program": "dft", "known_error": "In our tests on 54 crystals with direct gaps over 1.2 eV, it missed the refractive index measured below the gap by 3% on average, while Abbe numbers were about a quarter too high, and absorption near the edge was often only half the measured."}, "notes": ["If p, d or f levels of Tl form a band edge, spin–orbit coupling mixes them, which can shrink the spread between polarisations.", "The onsets rest on HSE06's gap, which is too narrow in such halides, and leave out excitons, which lower a real edge and so take back part of that error. In our tests on five, that gap lay from 1.5 eV under the measured edge of absorption to 0.3 above it.", "In our tests on five halides of Tl or Pb, HSE06's gap with the coupling was 0.4 to 1.0 eV narrower than the measured one.", "The remaining notes are on the crystal's structure and ground state.", "Without spin–orbit coupling, the gap in r²SCAN of a halide of Tl or Pb is typically about 10% too narrow."], "caution": "Some of these results are doubtful; see the notes after them.", "structure": {"cell": {"a": 5.799, "c": 5.713}, "sites": [["Na", "1a", 0, 0, 0], ["Tl", "1d", "1/3", "2/3", 0.5], ["Sn", "1e", "2/3", "1/3", 0], ["F", "6l", 0.3745, 0.0621, 0.8054]], "relaxed_in": "r²SCAN", "starting_structure": "a calculated one from the Alexandria database"}, "values": {"refractive_index_at_long_wavelengths": 1.5, "electronic_permittivity": 2.24, "refractive_index_at_589_nm": 1.51, "birefringence_at_long_wavelengths": 0.001, "birefringence_at_589_nm": 0.002, "abbe_number": 41, "onset_of_direct_absorption_at_1_per_μm_eV": 5.71, "onset_above_band_gap_eV": 0.2, "onset_of_direct_absorption_at_10_per_μm_eV": 6.04, "direct_absorption_at_589_nm_per_μm": 0, "efficiency_of_an_ideal_solar_cell_0.5_μm_thick_by_direct_absorption_percent": 0.0}, "ground_state": {"method": "r²SCAN", "program": "dft", "energy_above_hull_meV_per_atom": 23, "magnetic_order": "none"}, "notes_on_the_results": {"notes": ["Every transition is moved up by 0.77 eV, which makes the least direct gap 5.70 eV, as in HSE06. The band gap in HSE06 is 5.51 eV, and without phonons nothing is absorbed between the two.", "The transition across r²SCAN's least direct gap, at A, is allowed: its Kane energy 2|p|²/m is 2.55 eV, as a mean over polarisations (0.00 across c and 7.6 along c).", "Some polarisation reaches 1 per μm at 5.70 eV, and at 6.00 eV all of them do, a spread of 0.31 eV. By axis, it is first reached at 6.00 eV across c and 5.70 eV along c.", "Up to 13 eV, the mean ε₂, smoothed by 0.1 eV, has peaks of 2.0 at 6.3 eV, 3.7 at 8.4 eV and 2.2 at 10.4 eV.", "Spin–orbit coupling, which is left out, narrows the least direct gap by 0.08 eV, and may move the onsets by as much."]}, "run_times": {"this_property": ["HSE06 single point with band energies (9 atoms, 4×4×4 k-mesh, bands at 3 k-points): 20 s on 16 vCPUs (AMD EPYC).", "r²SCAN single point with independent-particle optics (9 atoms, 5×5×5 k-mesh, 73 bands, k·p interpolation between the k-points): 20 s on 4 vCPUs (AMD EPYC).", "r²SCAN single point with independent-particle optics (9 atoms, 5×5×5 k-mesh, 1 k-point for the optics, 21 empty bands): 10 s on 4 vCPUs (AMD EPYC).", "Together these used 7.3 vCPU-minutes."]}}